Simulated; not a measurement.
{"property": "capture of carriers at a defect's level", "host": "Hf₀.₅Zr₀.₅O₂ in hafnia's polar orthorhombic form, with Hf and Zr in alternate (001) planes", "formula": "HfZrO4", "space_group": "Pc", "defect": "C on a site of O next to Sc on a site of Hf", "symbol": "C_O–Sc_Hf", "level": "(+1/0)", "lies_on": "site 2 of O's 4 kinds (2 Hf and 1 Zr at a mean 2.11 Å in the crystal)", "method": "Every value is calculated by DFT, and not measured, in our plane-wave PAW DFT code. Each is under its method's name: the screened hybrid HSE06; DD-r²SCAN, which is r²SCAN with a share of 1/ε∞ = 0.205 of unscreened exact exchange; the middle-range hybrid HISS; or plain r²SCAN, whose gap is too narrow. The cell has 144 sites, on r²SCAN's lattice, with one mean-value k-point and smooth cutoffs centred on 510 eV (HSE06 and HISS) and 540 eV (DD-r²SCAN and r²SCAN). Each charge's start came from a search of many sites, shapes and spins in r²SCAN and HSE06, on an earlier build. HSE06 relaxed those starts. To find two states that a downhill path joins, one charge's structure is then given the other charge and relaxed. Each method relaxed both states at those spins, and followed each along the line through the minima, with closed shells kept unpolarised. Lower electronic states were searched for at both minima's structures, and not at the other points. The points take a looser SCF tolerance than the default, which moved a test's energy by under 0.2 meV. Where the carrier leaves its orbital on the defect, the difference of the two curves is extended as a straight line. Levels have Kumagai and Oba's correction (Phys. Rev. B 89, 195205), and count from that method's own band edges. The ions beyond the cell are added, as a second vibration that a point charge displaces, to the relaxation energies, Huang–Rhys factors, light, barriers and cross-sections. Cross-sections follow Alkauskas, Yan and Van de Walle (Phys. Rev. B 90, 075202), on each method's anharmonic curves. All take HSE06's electron–phonon coupling with the bands within 26 meV of the edge, uncorrected for the cell's charge, and a point charge's Sommerfeld factor at HSE06's harmonic mean mass. That analysis is by our own code. There is no spin–orbit coupling, dispersion term, vibrational entropy or narrowing of the gap by vibrations.", "lab_check": {"result": "This kind missed most of the marks that were set before it was compared with measurements. Only its levels passed. The figures are HSE06's, mostly for Si, Ge and GaN, and no gate oxide or silicon nitride was checked.", "levels": "Passed in HSE06 and DD-r²SCAN, and missed in the other two. 55 of 57 were found, and missed by 0.13 eV on average (10% of the gap), and by up to 0.67. DD-r²SCAN's missed by 0.13, HISS's by 0.18 and r²SCAN's by 0.28. Differences within a host missed by 0.14 eV, which is 90% of their mean size, though those over 0.2 eV had the right sign in 93% of pairs. The only three in oxides (Ga₂O₃ and ZnO) were all about 0.4 eV too shallow (34 to 71% of their depth). HSE06's gaps of GaN and AlN are 8% too narrow, and the other hybrids' 5 to 16% too wide. Oxides' gaps may be further off.", "relaxation_energies": "Missed. 20 were too large by 0.17 eV on average (53% of the measured mean), as an offset and not a factor, and the other hybrids' were larger still. In GaN about 0.07 eV of that comes from how the measured ones are defined. Changes within a host were good to 28%, and those over 0.1 eV had the right sign in 96% of pairs. Ten phonon energies were 37% too low, largely as they leave out the ions beyond the cell.", "light": "Missed. All 16 energies were too low, by 0.45 eV on average (17%; DD-r²SCAN's missed by 12% and HISS's by 11%) and by up to 1.3 in ZnO, though changes over 0.2 eV within a host all had the right sign. Ten widths in GaN were within 11% on average, but their order was unreliable.", "cross_sections": "Missed badly. 30 of 44 got a value. The 16 that release under three times their relaxation energy were off by a median factor of 10, and by up to 10⁵. The other 14 were off by a median factor of about 6,000, and by up to 10¹⁰ or more, nearly all too low, as were all 7 at attractive centres.", "barriers": "Missed. The cross-sections' own had a value for only 11, which missed by 0.02 eV on average, or as much as their size. Of the 16 classical barriers on the curves, 8 were under 0.1 eV, and the rest were 0.12 to 2.3 eV. So a high barrier or a small cross-section here doesn't show that the real capture is slow."}, "known_error": "A random sample, of 69 levels of 25 defects, was repeated in HSE06 in a cell about twice as large, at one k-point. In gaps over 2 eV the levels moved by 0.3% of the gap on average, the relaxation energies by 1.5% of their mean and the barriers by 5% of theirs. In narrower gaps those were 1.3%, 7% and 27%, the last mostly in a few cases. Cross-sections typically moved under twofold, but at worst by over 10⁵ (in Ge). By the later, fuller set of those repeats, about one in nine distances between the minima, and one in seven Huang–Rhys factors, moved by 10% or more. Searching 26 crossings in all coordinates changed their barriers by about 20% of their mean, and lowered 5 by over 0.1 eV. In a small cell, VASP's HSE06 repeated 172 sums of the two relaxation energies to 0.3% of their mean in the wider gaps, and to 0.5% in the narrower. In one more it ended in another electronic state, and was 55% higher. A barrier that rests on an extended curve is rough. Searching 61 defects again, with three times the random moves, found a lower state at 7 of their 183 stable charges (4%).", "definitions": "Q is the mass-weighted distance along the straight line from the higher charge's minimum (x = 0) to the lower's (x = 1). A charge's relaxation energy is its energy at the other's structure above its own minimum. Its phonon energy is from the cell's curvature along Q about that minimum, and its Huang–Rhys factor counts the phonons in its relaxation. A barrier on the curves is the least classical energy at which the two states meet, with the carrier at its band's edge. Tunnelling or a crossing off the line can make a real activation energy far lower, and a repulsive centre's field adds to it. Marcus's is (released − λ)²/4λ, for the mean relaxation energy λ, where the two are within twofold. A capture is inverted if it releases more than the final charge's relaxation energy. Light's energies are vertical ones, between the level and that band's edge. They're given where they lie in the gap and both charges keep the carrier on the defect, and don't show that it glows. A width is at half height, for a Gaussian. It takes one vibration along the line for all those in the cell, and so is narrower than they would give wherever soft and stiff ones both take part. A cross-section is for direct capture by many phonons alone, into one final structure, and is the coefficient over √(3kT/m), with the density-of-states mass. It leaves out capture through excited or hydrogen-like states, other vibrations, Auger capture and light, so a real one can be far larger. The carrier is taken to be in its band, though many oxides trap holes by themselves. A host's atom between the sites, with an empty site beside it, has sometimes just swung aside by about 1 Å, with its bonds whole. A small v is a vacancy.", "notes_with_values_in_HSE06_unless_they_name_another_method": ["In this host HSE06 traps a hole with no defect, about 0.35 eV from its band's edge. So a defect binds one only by as much as its level is deeper than that.", "Some of these results are doubtful; see the notes after them."], "band_gap_eV": {"HSE06": 5.62, "DD-r²SCAN": 6.33, "HISS": 6.49, "r²SCAN": 4.47}, "level_above_valence_band_eV": {"HSE06": 3.02, "DD-r²SCAN": 3.24, "HISS": 3.58, "r²SCAN": 2.11}, "distance_between_the_minima_u½Å": {"HSE06": 5.07, "DD-r²SCAN": 5.02, "HISS": 4.96, "r²SCAN": 4.99}, "longest_move_of_an_atom_Å": {"HSE06": 0.71, "DD-r²SCAN": 0.72, "HISS": 0.73, "r²SCAN": 0.7}, "part_of_each_relaxation_energy_from_ions_beyond_the_cell_eV": 0.29, "states": [{"charge": 1, "net_spin_μB": 0, "structure_in_HSE06": "One C lies between the sites, with 2 O at 1.42 to 1.55 Å, 2 Zr at 2.20 to 2.86 Å, 1 Hf at 2.24 Å and 1 Sc at 2.70 Å. One Sc lies on a 7-fold site of Hf, with 6 O at 1.98 to 2.29 Å and 1 C at 2.70 Å. A 3-fold site of O is empty, 1.28 Å from the C and 2.35 Å from the Sc. Those two atoms are 2.70 Å apart.", "relaxation_energy_eV": {"HSE06": 1.61, "DD-r²SCAN": 1.68, "HISS": 1.68, "r²SCAN": 1.51}, "phonon_energy_meV": {"HSE06": 46, "DD-r²SCAN": 45, "HISS": 50, "r²SCAN": 39}, "Huang_Rhys_factor": {"HSE06": 32.0, "DD-r²SCAN": 35.0, "HISS": 32.0, "r²SCAN": 35.0}}, {"charge": 0, "net_spin_μB": 1, "structure_in_HSE06": "One C lies 0.65 Å from a 3-fold site of O, with 1 O at 1.38 Å, 1 Hf at 2.23 Å, 1 Sc at 2.26 Å and 2 Zr at 2.36 to 2.59 Å. One Sc lies 0.31 Å from a 7-fold site of Hf, with 6 O at 2.02 to 2.28 Å and 1 C at 2.26 Å. Those two atoms are 2.26 Å apart. Of the host's other atoms, these have drawn apart: Hf–O from 2.14 to 3.03 Å.", "relaxation_is_a_rough_one_from_an_extended_curve_in": "r²SCAN", "relaxation_energy_eV": {"HSE06": 2.68, "DD-r²SCAN": 2.91, "HISS": 2.98, "r²SCAN": 2.76}, "phonon_energy_meV": {"HSE06": 35, "DD-r²SCAN": 36, "HISS": 37, "r²SCAN": 34}, "Huang_Rhys_factor": {"HSE06": 72.0, "DD-r²SCAN": 77.0, "HISS": 76.0, "r²SCAN": 77.0}}], "electron_capture": {"reaction": "C_O–Sc_Hf(+1) + e⁻ → C_O–Sc_Hf(0)", "centre": "attractive", "energy_released_eV": {"HSE06": 2.6, "DD-r²SCAN": 3.09, "HISS": 2.92, "r²SCAN": 2.36}, "barrier_rests_on_an_extended_curve_in": "HSE06, DD-r²SCAN and r²SCAN", "barrier_on_the_curves_eV": {"HSE06": 0.05, "DD-r²SCAN": 0.0, "HISS": 0.0, "r²SCAN": 0.03}, "Marcus's_barrier_eV": {"HSE06": 0.02, "DD-r²SCAN": 0.07, "HISS": 0.04, "r²SCAN": 0.01}, "emitted_light_eV": {"DD-r²SCAN": 0.18}, "absorbed_light_that_frees_the_carrier_eV": {"HSE06": 4.21, "DD-r²SCAN": 4.78, "HISS": 4.6, "r²SCAN": 3.87}, "doubts_on_the_cross_section": "A value over 2.4e-14 cm² passes what s-wave scattering allows at 300 K, so it only shows that the capture is very fast.", "direct_multiphonon_cross_section_at_300_K_cm²": {"HSE06": 5.1e-13, "DD-r²SCAN": 2.5e-12, "HISS": 4.3e-12, "r²SCAN": 1.1e-12}, "its_range_among_the_hybrids_in_decades": 0.9, "in_HSE06": {"coupling_eV_per_u½Å": 0.07, "coupling_taken_at": "C_O–Sc_Hf(0)", "Sommerfeld_factor_at_300_K": 9.2, "coefficient_at_300_K_cm³_per_s": 4.4e-06, "cross_section_cm²": {"150 K": 6.9e-13, "450 K": 4.3e-13}, "its_activation_energy_near_300_K_eV": -0.01}}, "hole_capture": {"reaction": "C_O–Sc_Hf(0) + h⁺ → C_O–Sc_Hf(+1)", "centre": "neutral", "energy_released_eV": {"HSE06": 3.02, "DD-r²SCAN": 3.24, "HISS": 3.58, "r²SCAN": 2.11}, "barrier_rests_on_an_extended_curve_in": "HISS", "barrier_on_the_curves_eV": {"DD-r²SCAN": "not found, as the level stops moving", "HISS": "0.5 to 0.9, by where the extension begins"}, "Marcus's_barrier_eV": {"HSE06": 0.09, "DD-r²SCAN": 0.1, "HISS": 0.17, "r²SCAN": 0.0}, "emitted_light_eV": {"HSE06": 1.4, "DD-r²SCAN": 1.56, "HISS": 1.9, "r²SCAN": 0.6}, "its_width_at_0_K_eV": {"HSE06": 0.42, "r²SCAN": 0.41}, "absorbed_light_that_frees_the_carrier_eV": {"DD-r²SCAN": 6.15}, "doubts_on_the_cross_section": "The coupling along the line is very weak, as it is where symmetry forbids it, so other vibrations, or a band just past the edge, may carry the capture. In r²SCAN the curves cross close to the minimum at which the coupling was taken, where a coupling that is linear in the move vanishes, so the cross-section may be off tenfold or more, mostly by being too small.", "direct_multiphonon_cross_section_at_300_K_cm²": {"HSE06": "under 1e-24", "r²SCAN": 9.2e-20}, "in_HSE06": {"coupling_eV_per_u½Å": 0.0025, "coupling_taken_at": "C_O–Sc_Hf(0)", "Sommerfeld_factor_at_300_K": 1.0}}, "agreement_between_methods": {"the_level_lies": {"in the gap's upper half": "HSE06, DD-r²SCAN and HISS", "in the gap's lower half": "r²SCAN"}, "the_lower_barrier_on_the_curves_is": {"the electron's": "HSE06 and r²SCAN"}, "the_electron's_capture_is": {"not inverted": "HSE06, HISS and r²SCAN", "inverted": "DD-r²SCAN"}, "the_hole's_capture_is": {"inverted": "HSE06, DD-r²SCAN, HISS and r²SCAN"}, "range_of_λ_among_the_hybrids_as_percent_of_its_mean": 8}, "atoms_in_HSE06": {"orbital_that_takes_the_carrier": "By Löwdin's projections at x = 0.5 and one k-point, which can make like atoms differ, it has 44% on C1 (mostly p), 11% on O2 (mostly p), 8% on Sc1 (mostly d), 6% on O1 (mostly p), 6% on Zr2 (mostly d) and 5% on Hf1 (mostly d), and 2% on the half of the atoms that is furthest from the defect.", "bonds_and_near_distances_that_change_most_Å_from_+1_to_0": ["O2–C1 1.551 → 2.580", "Zr2–C1 2.856 → 2.360", "C1–Sc1 2.698 → 2.256", "Zr1–C1 2.197 → 2.593", "Hf3–O1 2.671 → 3.028", "Zr4–O2 2.460 → 2.176"], "columns": "atom | place at x = 0, in Å from the defect's middle | move to x = 1, in Å | moments at x = 0 and 1, in μB | Bader charges likewise", "nearest_atoms": ["C1 | 0.11 -1.05 -0.51 | 0.20 0.67 0.12 | 0.00 0.47 | -0.09 -0.54", "Sc1 | -0.96 1.10 0.72 | 0.07 0.10 -0.03 | 0.00 0.03 | 2.16 2.09", "O1 | -1.25 -0.74 -0.22 | 0.20 0.18 -0.13 | 0.00 0.16 | -1.28 -1.27", "O2 | 0.16 -2.59 -0.64 | -0.04 -0.33 -0.15 | 0.00 0.01 | -1.24 -1.37", "O3 | -2.31 2.02 1.84 | 0.00 0.02 0.01 | 0.00 0.00 | -1.36 -1.37", "O4 | 0.19 2.09 -0.74 | 0.02 0.24 -0.02 | 0.00 0.03 | -1.41 -1.39", "O5 | 0.36 2.35 1.80 | 0.03 0.04 0.02 | 0.00 0.00 | -1.38 -1.38", "O6 | -0.32 -0.03 2.39 | -0.06 0.05 0.09 | 0.00 0.00 | -1.36 -1.36", "Zr1 | -1.19 -1.65 -2.18 | 0.12 -0.10 0.08 | 0.00 0.01 | 2.61 2.69", "Hf1 | 1.88 -1.83 0.62 | -0.10 0.04 -0.10 | 0.00 0.12 | 2.68 2.68", "Zr2 | 1.37 0.93 -2.14 | -0.01 -0.01 0.08 | 0.00 0.10 | 2.71 2.67", "O7 | -2.50 1.96 -0.74 | 0.01 0.02 -0.01 | 0.00 0.00 | -1.38 -1.38", "O8 | 3.37 -0.67 -0.25 | 0.00 0.00 0.00 | 0.00 0.00 | -1.39 -1.39", "O9 | -0.34 0.00 -2.97 | 0.03 -0.07 0.01 | 0.00 0.00 | -1.35 -1.35", "Zr3 | 1.40 0.96 3.08 | -0.01 -0.02 -0.02 | 0.00 0.00 | 2.74 2.73", "Hf2 | -0.90 -4.11 0.57 | 0.00 -0.01 -0.03 | 0.00 0.00 | 2.78 2.77", "Zr4 | 1.46 -4.13 -2.05 | -0.03 -0.02 0.04 | 0.00 0.00 | 2.74 2.75", "Hf3 | -3.57 -1.81 0.57 | -0.07 -0.01 0.03 | 0.00 0.00 | 2.76 2.75", "Zr5 | 4.08 -1.70 3.06 | -0.03 -0.02 -0.04 | 0.00 0.00 | 2.74 2.74"]}, "curves_in_HSE06": {"columns": "x | Q in u½Å | the cell's energy in eV above its own minimum, of C_O–Sc_Hf(+1) | of C_O–Sc_Hf(0). Brackets mark a point that the curve leaves out, as one charge's electrons are changing their state there or before it, and a dash one that wasn't obtained.", "points": ["-0.42 | -2.14 | 2.683 | –", "-0.34 | -1.75 | 1.460 | –", "-0.25 | -1.27 | 0.616 | –", "-0.21 | -1.07 | 0.394 | (2.869)", "0.00 | 0.00 | 0.000 | (2.396)", "0.17 | 0.85 | 0.105 | (2.069)", "0.33 | 1.69 | 0.309 | 1.447", "0.50 | 2.54 | 0.544 | 0.831", "0.67 | 3.38 | 0.803 | 0.373", "0.83 | 4.23 | 1.072 | 0.096", "1.00 | 5.07 | 1.325 | 0.000", "1.20 | 6.10 | 1.834 | 0.169", "1.38 | 6.99 | 2.527 | 0.615", "1.56 | 7.92 | 3.521 | 1.403", "1.76 | 8.91 | (4.849) | 2.597"]}, "host_crystal": {"primitive_cell_Å": ["0.0000 5.0511 0.0000", "-0.0077 0.0000 5.0781", "5.2654 0.0000 -0.0080"], "supercell_matrix": [[-2, 1, -1], [1, -2, -1], [-1, -2, 1]], "nearest_image_Å": 12.5, "means_over_directions_in_r²SCAN": {"optical_permittivity": 4.88, "static_permittivity": 23.6, "mean_longitudinal_optical_phonon_meV": 83}, "masses_of_one_band_and_valley_in_HSE06": {"electron": {"density_of_states": 1.8, "harmonic_mean": 1.8}, "hole": {"density_of_states": 2.5, "harmonic_mean": 1.7}}}, "notes_on_the_results": {"notes_with_values_in_HSE06_unless_they_name_another_method": ["This C_O–Sc_Hf(+1) lies 0.26 eV above the lowest that was found at that charge, and so is metastable. The level between the two charges' lowest states is at 3.28 eV from the valence band's edge.", "In C_O–Sc_Hf(+1), C has left its site.", "At the other charge's structure C_O–Sc_Hf(+1) has a lower electronic state than the one whose values are given: by 0.74 eV in HSE06 (net spin 2 μB), 1.00 eV in DD-r²SCAN (net spin 2 μB), 0.86 eV in HISS (net spin 2 μB) and 0.86 eV in r²SCAN (net spin 2 μB).", "C_O–Sc_Hf(0) is never the lowest charge (a negative U), by at least 0.03 eV: +1 and -1 are equal at 3.24 eV from the valence band's edge.", "In HSE06, DD-r²SCAN and HISS the carrier changes its orbital on the defect between the minima. The curves keep to one orbital, so barriers beyond that change are less sure.", "In HSE06, DD-r²SCAN, HISS and r²SCAN an atom moves by over 0.6 Å, so one straight vibration describes the change only roughly.", "In DD-r²SCAN the level stops moving along the line before it reaches the valence band. An excited state, which an extended curve may follow, or other motions could still take it there, so this doesn't show that holes are captured slowly.", "In HISS the carrier moves to other atoms on the way to the conduction band, and the curves follow it. Its first orbital might give a lower barrier."]}, "run_times": ["HSE06 relaxation and search for lower electronic states in our DFT code, 4 runs (144 atoms): 31 to 42 s each on one H100.", "HSE06 in our DFT code: both charges' relaxations, the points of both curves, and the searches for lower electronic states (144 atoms): 276 s on one H100.", "HSE06 relaxation of the perfect supercell, and band edges in the primitive cell, in our DFT code (144 atoms): 24 s on one H200.", "HSE06 electron–phonon couplings with the band edges in our DFT code (144 atoms): 157 s on one H100.", "DD-r²SCAN in our DFT code: both charges' relaxations, the points of both curves, and the searches for lower electronic states (144 atoms): 351 s on one H100.", "DD-r²SCAN relaxation of the perfect supercell, and band edges in the primitive cell, in our DFT code (144 atoms): 24 s on one H200.", "HISS in our DFT code: both charges' relaxations, the points of both curves, and the searches for lower electronic states (144 atoms): 396 s on one H100.", "HISS relaxation of the perfect supercell, and band edges in the primitive cell, in our DFT code (144 atoms): 34 s on one H200.", "r²SCAN in our DFT code: both charges' relaxations, the points of both curves, and the searches for lower electronic states (144 atoms): 1,257 s on 32 vCPUs (Intel Xeon 6975P-C).", "r²SCAN relaxation of the perfect supercell, and band edges in the primitive cell, in our DFT code (144 atoms): 17 s on 32 vCPUs (AMD EPYC)."]}